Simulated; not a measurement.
{"material": "amorphous Al₆₇Ta₃₃ oxide", "family": "amorphous high-κ oxides", "design": {"base": "Al", "second": "Ta", "second_percent": 33, "third": null, "third_percent": 0, "fourth": null, "fourth_percent": 0, "nitrogen": 0}, "nominal_atomic_percent": {"Al": 23.67, "O": 64.66, "Ta": 11.66}, "method": "One cell of this glass, which learned potentials quenched from the melt and DFT then relaxed. One cell's values scatter about the glass's. Springs kept the hot anions from pairing. So fast a quench leaves more disorder than a real glass has, and the composition may really crystallise or unmix. VASP then calculated the cells in r²SCAN+rVV10 at one k-point, without spin. A cell counts as relaxed if no force is over 0.15 eV/Å. A learned potential proposes how the ions follow a strain or a field, and directions in which it slides are pinned. That can leave one cell's modulus a fifth too high. The moduli are Voigt's averages, an upper bound. Neighbours are counted within 1.32 times the cation's usual distance to its three nearest anions, and their means are over the cations. The mean bond length averages each kind of bond's median. The formation energy is from the elements' crystals and molecules, whose runs had their own cutoff and k-meshes, with no correction. The electrons' responses are plain r²SCAN's. The spectrum is of independent electrons on a finer mesh, with the empty bands raised by HSE06's shift. Tauc's line is fitted where α is 30,000 to 200,000 per cm, and no gap is given where it ends well below the cells' lowest transitions. The index is at 633 nm, from ε∞ in a finite field, with that spectrum's dispersion.", "check_against_measurements": {"summary": "Against measurements on dense films and bulk glasses of oxides and oxynitrides, this method's mean error, and its root-mean-square error in a change, were: density 1% low and 5% (45 cases); Young's modulus 18% low and 21% (29 cases); index 1% high and 3% (34 cases); dielectric constant κ 3% low and 37% (76 cases); Tauc gap 13% low and 23% (31 cases, and 1 with no value). Over amorphous materials of all sorts, they were 1% high and 2% for 50 bond lengths, and 1% high and 13% for 53 coordination numbers. No formation energy or thermal conductivity was compared.", "properties": {"density": {"bar": "met", "least_change_taken_as_resolved": "12%"}, "Young's modulus": {"bar": "missed, with an error in a change of 21% (23% among films), against a bar of 11% and 64% for predicting no change", "least_change_taken_as_resolved": "26%"}, "refractive index": {"bar": "missed, with an error in a change of 4.1% among films, against a bar of 3.5% and 19% for predicting no change", "least_change_taken_as_resolved": "7%"}, "dielectric constant κ": {"bar": "missed, with an error in a change of 37% (45% among films), against a bar of 15% and 90% for predicting no change", "least_change_taken_as_resolved": "57%"}, "Tauc gap": {"bar": "missed, with an error in a change of 23%, against a bar of 9% and 39% for predicting no change", "least_change_taken_as_resolved": "26%"}, "mean bond length": {"bar": "missed, with an error in a change of 2.7% among films, against a bar of 2% and 22% for predicting no change", "least_change_taken_as_resolved": "4%"}, "mean coordination number": {"bar": "missed, with an error in a change of 13% (15% among films), against a bar of 10% and 69% for predicting no change", "least_change_taken_as_resolved": "17%"}}}, "atoms_in_the_cell": {"Al": 24, "O": 66, "Ta": 12}, "density_g_per_cm3": 5.614, "youngs_modulus_gpa": 167.635, "mean_coordination": 5.111, "mean_bond_length_angstrom": 1.888, "formation_energy_ev_per_atom": -3.166, "static_dielectric_constant": 12.502, "refractive_index": 1.896, "tauc_gap_ev": 4.872, "bulk_modulus_gpa": 130.512, "shear_modulus_gpa": 65.181, "electronic_dielectric_constant": 3.492, "hse06_gap_between_levels_at_gamma_ev": 4.477, "failures": [], "structure_from_the_learned_potential": {"cubic_cell_side_angstrom": 10.486, "positions_angstrom": {"Al": [[1.834, 3.312, 5.136], [9.905, 4.732, 4.239], [2.018, 6.317, 0.879], [4.187, 7.084, 7.437], [10.31, 10.468, 2.783], [5.769, 9.671, 7.981], [7.047, 4.802, 2.698], [1.915, 6.242, 5.148], [4.134, 8.435, 4.377], [7.231, 9.199, 3.175], [9.609, 5.668, 1.5], [2.733, 1.57, 0.666], [3.17, 0.823, 3.774], [8.449, 1.134, 8.55], [4.229, 3.838, 0.983], [1.62, 9.306, 0.197], [4.364, 4.082, 8.286], [2.023, 4.356, 2.564], [5.631, 1.439, 9.673], [3.406, 10.206, 6.736], [9.791, 7.862, 4.663], [6.091, 1.808, 6.67], [1.937, 8.737, 2.973], [9.134, 4.28, 9.24]], "O": [[7.36, 8.024, 9.632], [5.774, 6.482, 8.106], [9.312, 7.258, 0.836], [6.855, 0.47, 8.601], [0.147, 6.286, 4.729], [1.986, 7.979, 1.303], [8.002, 6.272, 6.353], [9.342, 4.163, 0.543], [5.089, 4.637, 9.972], [2.972, 10.313, 0.626], [5.483, 2.633, 8.183], [6.84, 5.726, 1.209], [9.896, 1.57, 1.914], [3.857, 8.884, 2.63], [8.051, 5.667, 9.063], [8.083, 7.876, 4.189], [0.822, 5.556, 1.959], [1.302, 1.664, 10.092], [5.285, 3.762, 2.537], [4.661, 7.116, 5.695], [1.393, 5.888, 9.84], [5.901, 2.521, 4.85], [3.583, 10.044, 4.942], [9.734, 0.694, 4.419], [3.27, 5.269, 1.439], [1.68, 4.735, 6.146], [5.154, 0.352, 6.734], [0.216, 8.769, 3.496], [2.537, 7.603, 4.222], [4.176, 8.81, 7.673], [0.813, 3.715, 3.752], [2.786, 0.964, 7.867], [9.613, 8.415, 6.353], [9.524, 8.809, 8.817], [3.433, 5.703, 8.197], [3.032, 4.961, 4.087], [1.623, 9.681, 6.525], [8.769, 5.327, 3.025], [1.685, 8.735, 9.096], [1.007, 2.172, 6.16], [9.191, 3.542, 5.299], [6.916, 8.494, 6.976], [5.061, 10.162, 9.786], [2.576, 3.553, 8.377], [6.419, 9.091, 1.54], [2.661, 2.918, 1.784], [7.032, 0.419, 3.666], [8.298, 2.743, 9.334], [7.707, 3.088, 2.493], [6.629, 1.635, 0.865], [6.214, 5.424, 4.259], [8.679, 9.65, 2.215], [1.726, 0.142, 2.986], [4.632, 4.285, 6.422], [0.115, 3.876, 8.346], [8.712, 0.525, 10.276], [10.062, 1.124, 7.785], [7.873, 1.631, 6.7], [4.238, 2.275, 0.009], [3.268, 2.442, 4.602], [1.982, 7.063, 6.841], [4.496, 1.029, 2.593], [0.105, 9.713, 0.849], [5.885, 8.537, 4.176], [4.742, 7.447, 0.07], [10.26, 6.508, 7.918]], "Ta": [[1.366, 2.018, 8.276], [9.589, 1.814, 5.827], [1.475, 5.346, 8.071], [4.73, 4.108, 4.631], [6.648, 7.205, 5.441], [4.679, 9.128, 0.885], [8.833, 9.027, 0.392], [0.737, 8.461, 7.525], [8.599, 2.253, 0.863], [6.178, 1.791, 2.861], [8.42, 7.368, 7.974], [6.207, 6.262, 9.979]]}}, "structure_relaxed_by_dft": {"cubic_cell_side_angstrom": 10.465, "positions_angstrom": {"Al": [[1.82, 3.301, 5.129], [9.87, 4.728, 4.253], [2.016, 6.315, 0.873], [4.156, 7.06, 7.413], [10.287, 10.448, 2.766], [5.77, 9.641, 7.965], [7.028, 4.782, 2.694], [1.913, 6.234, 5.139], [4.123, 8.405, 4.36], [7.214, 9.174, 3.164], [9.592, 5.673, 1.505], [2.726, 1.572, 0.671], [3.166, 0.824, 3.764], [8.428, 1.135, 8.536], [4.223, 3.829, 0.986], [1.601, 9.31, 0.188], [4.36, 4.073, 8.283], [2.014, 4.358, 2.558], [5.623, 1.433, 9.655], [3.416, 10.184, 6.72], [9.774, 7.854, 4.654], [6.075, 1.817, 6.64], [1.93, 8.726, 2.959], [9.116, 4.274, 9.219]], "O": [[7.324, 8.018, 9.581], [5.752, 6.439, 8.07], [9.255, 7.248, 0.842], [6.849, 0.445, 8.613], [0.142, 6.279, 4.739], [1.981, 7.979, 1.286], [8.018, 6.259, 6.321], [9.329, 4.172, 0.539], [5.084, 4.615, 9.955], [2.964, 10.298, 0.626], [5.478, 2.623, 8.166], [6.814, 5.703, 1.205], [9.9, 1.582, 1.91], [3.859, 8.856, 2.613], [8.047, 5.669, 9.033], [8.071, 7.862, 4.176], [0.823, 5.57, 1.969], [1.29, 1.653, 10.085], [5.277, 3.748, 2.544], [4.642, 7.096, 5.673], [1.352, 5.872, 9.835], [5.883, 2.512, 4.844], [3.597, 10.026, 4.924], [9.715, 0.68, 4.406], [3.264, 5.261, 1.429], [1.696, 4.725, 6.135], [5.156, 0.353, 6.725], [0.215, 8.747, 3.48], [2.524, 7.591, 4.206], [4.178, 8.785, 7.651], [0.805, 3.722, 3.753], [2.787, 0.943, 7.86], [9.589, 8.424, 6.341], [9.507, 8.79, 8.804], [3.423, 5.692, 8.217], [3.026, 4.969, 4.068], [1.633, 9.667, 6.481], [8.747, 5.313, 3.024], [1.695, 8.735, 9.068], [1.008, 2.161, 6.156], [9.167, 3.535, 5.309], [6.905, 8.469, 6.947], [5.033, 10.137, 9.756], [2.575, 3.539, 8.369], [6.442, 9.048, 1.504], [2.651, 2.917, 1.788], [7.0, 0.394, 3.697], [8.275, 2.744, 9.317], [7.696, 3.072, 2.509], [6.616, 1.625, 0.875], [6.212, 5.406, 4.257], [8.655, 9.659, 2.225], [1.724, 0.146, 2.981], [4.612, 4.284, 6.422], [0.107, 3.861, 8.318], [8.698, 0.536, 10.267], [10.046, 1.099, 7.779], [7.85, 1.62, 6.708], [4.232, 2.27, 0.014], [3.263, 2.448, 4.586], [2.015, 7.057, 6.829], [4.479, 1.022, 2.575], [0.086, 9.688, 0.854], [5.867, 8.487, 4.141], [4.726, 7.42, 0.055], [10.267, 6.505, 7.868]], "Ta": [[1.366, 2.006, 8.263], [9.567, 1.794, 5.821], [1.474, 5.334, 8.062], [4.705, 4.108, 4.627], [6.632, 7.175, 5.41], [4.667, 9.105, 0.872], [8.768, 9.02, 0.397], [0.746, 8.461, 7.501], [8.591, 2.258, 0.866], [6.167, 1.773, 2.873], [8.413, 7.358, 7.931], [6.202, 6.245, 9.944]]}}, "run_times": ["melt and quench on the learned potential PET-MAD-S 1.6 (with VASP's single points, to correct its pressure), 6 runs (96 to 102 atoms): 2,955 to 7,407 s each on 4 vCPUs (AMD EPYC, Intel Xeon).", "r²SCAN+rVV10 relaxation in VASP, 6 runs (96 to 102 atoms): 256 to 837 s each on 16 vCPUs (AMD EPYC, Intel Xeon).", "r²SCAN response to a field in VASP, 4 runs (102 atoms): 741 to 1,943 s each on 16 vCPUs (AMD EPYC, Intel Xeon).", "r²SCAN+rVV10 force constants in VASP, 4 runs (102 atoms): 464 to 2,838 s each on 16 vCPUs (AMD EPYC, Intel Xeon).", "r²SCAN+rVV10 elastic constants in VASP, 6 runs (96 to 102 atoms): 625 to 1,317 s each on 16 vCPUs (AMD EPYC, Intel Xeon).", "HSE06 levels in VASP, 4 runs (102 atoms): 121 to 168 s each on 16 vCPUs (AMD EPYC, Intel Xeon).", "r²SCAN optical spectrum in VASP, 4 runs (102 atoms): 426 to 639 s each on 16 vCPUs (AMD EPYC, Intel Xeon)."]}